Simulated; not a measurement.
{"formula": "Sn3S", "space_group": "Pmm2", "property": "electric field gradients and quadrupole couplings", "method": {"name": "r²SCAN+rVV10", "program": "dft", "known_error": "In our tests on 74 crystals, 83 quadrupole couplings of various elements lay typically 10% from the measured ones, and within 25% four times in five, though small ones can be far off."}, "notes": ["The gradients are for atoms at rest. Vzz is the tensor's principal value of largest size. A coupling is the size of eQVzz/h, for the isotope's tabulated quadrupole moment Q (Stone, IAEA, INDC(NDS)-0833, 2021). A site's number counts its element's sites in the structure's order.", "Spin–orbit coupling is left out, which can move the gradients at and beside Sn. In our tests it moved some heavy elements' by next to nothing, and Bi's in Bi₂Se₃ by over half."], "caution": "Some of these results are doubtful; see the notes after them.", "values": {"sites": {"Sn1": {"Vzz_1e21_V_per_m2": -1.32, "asymmetry": 0.99}, "Sn2": {"Vzz_1e21_V_per_m2": -25.6, "asymmetry": 0.07}, "Sn3": {"Vzz_1e21_V_per_m2": 33.6, "asymmetry": 0.01}, "S": {"Vzz_1e21_V_per_m2": 3.33, "asymmetry": 0.22, "Vzz_axis": "along a", "isotope": "33S", "quadrupole_coupling_size_MHz": 5.59, "highest_NQR_line_MHz": 2.82}}}, "structure": {"cell": {"a": 4.168, "b": 5.879, "c": 4.324}, "sites": [["Sn", "1a", 0, 0, 0], ["Sn", "1b", 0, 0.5, 0.111], ["Sn", "1c", 0.5, 0, 0.5132], ["S", "1d", 0.5, 0.5, 0.4954]], "relaxed_in": "r²SCAN+rVV10", "starting_structure": "a calculated one from the Alexandria database"}, "ground_state": {"method": "r²SCAN+rVV10", "program": "dft", "energy_above_hull_meV_per_atom": 107, "magnetic_order": "none"}, "notes_on_the_results": {"notes": ["By Löwdin's projections, S's p orbital along the axis of Vzz holds 1.47 electrons, and the two across it 1.56 each on average. These counts move charge from anions to cations, so they compare only between sites with like neighbours, and to about 0.03 electron. In our tests an imbalance of under 0.2 electron followed the gradient poorly.", "At Sn1, Sn2 and Sn3, a coarser mesh of k-points may change the gradient by up to a quarter, or by 0.04 × 10²¹ V/m² where it is small.", "Where the asymmetry is near 1, Vzz's sign and axis say little."]}, "run_times": {"this_property": ["r²SCAN+rVV10 single point with electric field gradients, 2 runs (4 atoms): 15 s (3,640 k-points) and 28 s (9,386 k-points) on 16 vCPUs (AMD EPYC).", "r²SCAN+rVV10 single point (4 atoms, 1,936 k-points): 10 s on 16 vCPUs (AMD EPYC).", "Together these used 14 vCPU-minutes."]}}